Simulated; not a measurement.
{"material": "amorphous SiO₂/largely crystalline HfO₂ with an oxide layer of 75% Tb and 25% Ti", "family": "dipole layers between amorphous silica and largely crystalline hafnia", "design": {"dopant": "Ti", "codopant": "Tb", "share": 75}, "added_cations_1e14_per_cm2": {"Tb": 5.44, "Ti": 1.81}, "method": "Learned potentials made this structure. NEP89 quenched the two films, and PET-MAD relaxed them, and then, with every mass set to 25 u, melted the middle of the stack at 5000 K, held it at 3200 K for 4.5 ps, cooled it to 1400 K in 9 ps and then to 100 K, and relaxed it. r²SCAN in our DFT code at 500 eV (PAW, Γ point, dipole correction) then relaxed it for up to 12 steps, towards 0.12 eV/Å. Atoms tagged 0 stayed where the potentials put them, and those tagged 2 moved as one body. The undoped stacks' and crystalline oxides' values were calculated beforehand in our DFT code, with the same PAW files. A threshold shift is the vacuum step of a blank, which is the same stack with a layer of HfO₂, less this stack's. The learned potential is poor for open 4f shells, so it melted Y in place of Tb, and only the DFT relaxation tells the two apart. There Tb is trivalent, with its 4f electrons held in the core, so their levels are left out of the gap.", "check_against_measurements": "This method missed its check: for six elements, differences between mean shifts were 0.32 V off, where 0.25 was allowed and predicting no change gives 0.44. That supports a large change's direction, and not its size. The other quantities are unchecked. No measured shift was compared for Tb. Measured with Ti alone, in other stacks: about +0.25 V for 1 nm of its oxide (Maeng et al., Applied Physics Letters 96, 082905, 2010).", "limits": "There is no silicon channel, gate metal or fixed charge, and the layer was put at the interface by hand. The potentials have no explicit long-range electrostatics. PET-MAD's energies favour large dipoles more than r²SCAN's do, so it probably exaggerates differences between layers. The slab's free faces can set its gap. The melt's height is fixed by an assumed volume for each oxide, which the added thickness mostly repeats.", "note": "This is one small glass. Its step scatters from glass to glass by 0.6 to 1.2 V, depending on the layer, so only the mean of many is a prediction. A state's shares are as our DFT code divides it among the atoms, and another division would give other shares.", "caution": "Some of these results are doubtful; see the notes after them.", "zero_of_the_shifts": "The blank only adds HfO₂ to HfO₂, which should shift nothing, yet its vacuum step lies 0.26 ± 0.05 V from that of the stack with no layer, for an unknown cause. So the zero of these shifts is unsure by about that much, and those from the blank were mostly more negative than the measured ones. This layer's mean shift is negative from the blank and positive from the stack with no layer, so the calculation doesn't show which way it moves a threshold.", "threshold_shift_of_all_cells_V": {"mean": -0.257, "standard_error": 0.068, "cells": 128, "mean_from_the_stack_with_no_layer": 0.008}, "r2SCAN": {"vacuum_step_hafnia_less_silica_eV": -1.766, "slab_gap_eV": 3.298, "highest_filled_state_shares": {"Si": 0.03, "O": 0.95, "Hf": 0.01, "Ti": 0.0, "Tb": 0.02}, "lowest_empty_state_shares": {"Si": 0.0, "O": 0.23, "Hf": 0.04, "Ti": 0.71, "Tb": 0.02}, "threshold_shift_V": -0.256, "largest_force_left_eV_per_angstrom": 0.154, "dopants": {"Tb": {"effective_coordination_number": 5.31, "oxygen_bond_angstrom": 2.269, "share_of_its_oxygens_on_Si": 0.54, "share_of_its_oxygens_on_Hf": 0.57}, "Ti": {"effective_coordination_number": 4.32, "oxygen_bond_angstrom": 1.876, "share_of_its_oxygens_on_Si": 0.3, "share_of_its_oxygens_on_Hf": 0.7}}, "Si_O_Si_bridges": 40, "oxygens_on_one_Si": 16, "O_O_bonds": 0}, "structure_from_the_learned_potentials": {"cell_angstrom": [10.5, 10.5, 29.0], "elements": "Si O Si O Si O Si Si O O O Si O Si O O O Si O O O O Si O Si O O O O Si O O O O O O Si Si Si Si Si O O O O O Si O O O O O O O O O Si O O O Si Si O O O Si O Si O O Si Si O O Hf Hf O O Hf O Hf O O O O Hf Hf O Hf O Hf O O Hf O O O O O Hf O Hf O O O O Hf O O O O Hf O O Hf O O Hf Hf O O Hf O Hf Hf O Hf O O O Hf O O O Hf O O O O O O Hf Hf O Ti O Tb O O O O O Tb O O Tb O Tb Tb Ti O Tb O O O", "tags": "010100001111110111111101100110010010111010000111100000100001010011010010121221122121122112221112211121211111221211112211122212121221221222121222111111111111111111111", "positions_angstrom": [[3.743, 9.258, 7.204], [5.136, 3.786, 10.659], [0.996, 9.025, 6.363], [4.239, 1.35, 10.85], [5.669, 6.847, 7.371], [3.729, 0.395, 7.418], [1.188, 6.043, 6.044], [9.689, 3.949, 5.812], [9.337, 1.938, 13.195], [4.659, 5.628, 12.425], [9.216, 9.377, 12.204], [8.729, 1.084, 9.251], [0.52, 8.41, 10.339], [1.458, 3.982, 10.831], [6.398, 7.084, 8.796], [4.711, 0.056, 14.488], [2.772, 6.214, 14.218], [4.207, 9.202, 13.666], [0.361, 4.647, 9.834], [8.974, 10.092, 9.774], [6.856, 7.534, 16.901], [4.068, 1.963, 16.032], [3.985, 4.706, 6.165], [9.025, 4.267, 12.267], [3.594, 3.369, 16.706], [5.349, 4.508, 5.239], [6.988, 3.467, 7.073], [8.85, 2.156, 10.461], [2.454, 1.006, 12.701], [10.188, 5.199, 8.478], [9.614, 4.097, 7.439], [0.647, 2.806, 11.611], [8.946, 6.193, 8.762], [3.477, 3.138, 6.403], [2.09, 5.037, 11.888], [4.702, 2.614, 8.485], [9.219, 9.06, 13.785], [9.454, 8.868, 10.696], [4.158, 2.74, 9.99], [4.295, 1.884, 7.1], [5.856, 4.749, 11.725], [2.595, 9.152, 6.055], [4.532, 5.652, 7.415], [8.241, 4.316, 5.107], [0.747, 9.041, 7.974], [2.631, 3.283, 9.959], [3.219, 5.131, 13.094], [8.324, 7.739, 10.58], [9.292, 7.466, 14.152], [8.18, 1.117, 6.068], [0.695, 7.567, 5.696], [9.844, 1.242, 8.078], [0.072, 10.287, 5.875], [0.232, 5.026, 5.226], [2.166, 10.323, 10.211], [2.716, 5.594, 5.64], [6.854, 4.629, 5.921], [5.634, 1.477, 6.288], [7.288, 1.22, 8.479], [6.375, 3.76, 12.917], [9.772, 1.103, 6.426], [9.507, 2.818, 11.819], [5.046, 8.304, 6.868], [3.22, 8.6, 8.598], [6.953, 5.58, 10.844], [7.639, 6.567, 9.734], [6.85, 6.189, 6.431], [1.695, 9.048, 9.306], [0.929, 5.877, 7.654], [10.278, 2.436, 5.628], [3.132, 0.285, 11.449], [7.044, 1.832, 6.983], [7.033, 1.192, 19.998], [3.076, 3.073, 21.88], [5.649, 1.478, 18.641], [1.827, 6.565, 23.467], [5.93, 4.82, 23.891], [0.213, 9.596, 14.156], [2.891, 10.036, 19.652], [0.68, 4.816, 23.893], [1.827, 3.067, 23.467], [9.708, 10.101, 18.263], [8.325, 3.067, 21.881], [4.352, 10.388, 18.124], [4.605, 6.49, 18.239], [9.739, 8.315, 22.363], [7.077, 3.068, 23.467], [9.879, 5.151, 15.942], [2.729, 3.018, 19.874], [0.683, 8.316, 23.887], [4.489, 8.319, 22.362], [5.604, 10.069, 22.077], [1.483, 6.603, 17.832], [5.448, 8.362, 18.158], [1.586, 4.554, 19.494], [0.682, 1.318, 23.89], [8.324, 6.57, 21.88], [9.222, 4.802, 20.248], [1.674, 8.437, 19.91], [3.374, 10.329, 16.185], [3.123, 4.821, 23.839], [8.243, 6.671, 19.801], [0.353, 6.564, 22.077], [9.361, 6.501, 18.157], [8.045, 9.786, 14.647], [4.291, 8.495, 20.013], [8.324, 10.114, 19.759], [1.82, 9.738, 17.749], [0.355, 3.068, 22.077], [3.074, 10.067, 21.879], [1.738, 1.385, 19.244], [9.74, 4.816, 22.364], [3.455, 3.686, 13.784], [4.069, 2.999, 18.306], [0.401, 1.102, 17.583], [9.542, 8.328, 20.193], [8.374, 1.321, 23.838], [1.826, 10.066, 23.464], [8.614, 6.805, 16.059], [6.923, 0.321, 17.463], [6.677, 5.581, 19.441], [9.74, 1.318, 22.363], [5.932, 1.318, 23.892], [7.076, 6.568, 23.466], [8.476, 2.989, 19.693], [3.124, 8.318, 23.837], [0.32, 8.271, 18.34], [3.124, 1.319, 23.832], [7.097, 8.499, 19.471], [8.371, 4.819, 23.835], [4.489, 4.819, 22.364], [4.673, 4.57, 16.538], [8.375, 8.318, 23.839], [8.324, 10.069, 21.881], [0.459, 4.813, 17.641], [5.603, 3.068, 22.078], [3.074, 6.568, 21.88], [5.932, 8.32, 23.89], [6.705, 3.252, 18.516], [0.351, 10.067, 22.077], [2.764, 9.118, 14.54], [4.492, 1.318, 22.361], [7.078, 10.068, 23.468], [5.603, 6.57, 22.076], [5.332, 4.783, 18.613], [5.2, 7.998, 13.853], [5.216, 6.604, 15.417], [4.228, 1.318, 20.254], [3.933, 9.507, 12.079], [9.956, 3.007, 18.206], [9.52, 1.337, 20.272], [1.633, 0.994, 15.983], [2.832, 6.558, 19.63], [4.294, 8.479, 16.52], [9.482, 1.324, 16.07], [1.144, 7.634, 14.796], [6.952, 2.091, 15.053], [8.195, 3.89, 14.214], [4.977, 2.2, 13.909], [7.808, 0.703, 15.816], [4.245, 4.674, 20.171], [0.744, 1.162, 13.959], [2.016, 3.74, 16.821], [10.271, 8.104, 16.409], [7.247, 5.652, 15.105]]}, "structure_after_r2SCAN": {"cell_angstrom": [10.5, 10.5, 29.0], "elements": "Si O Si O Si O Si Si O O O Si O Si O O O Si O O O O Si O Si O O O O Si O O O O O O Si Si Si Si Si O O O O O Si O O O O O O O O O Si O O O Si Si O O O Si O Si O O Si Si O O Hf Hf O O Hf O Hf O O O O Hf Hf O Hf O Hf O O Hf O O O O O Hf O Hf O O O O Hf O O O O Hf O O Hf O O Hf Hf O O Hf O Hf Hf O Hf O O O Hf O O O Hf O O O O O O Hf Hf O Ti O Tb O O O O O Tb O O Tb O Tb Tb Ti O Tb O O O", "tags": "010100001111110111111101100110010010111010000111100000100001010011010010121221122121122112221112211121211111221211112211122212121221221222121222111111111111111111111", "positions_angstrom": [[3.743, 9.258, 7.204], [5.366, 3.181, 10.995], [0.996, 9.025, 6.363], [4.302, 0.976, 10.387], [5.669, 6.847, 7.371], [3.729, 0.395, 7.418], [1.188, 6.043, 6.044], [9.689, 3.949, 5.812], [9.511, 1.819, 13.125], [4.634, 5.428, 12.019], [9.25, 9.525, 11.932], [8.718, 0.91, 9.187], [0.481, 8.22, 10.25], [1.52, 3.92, 10.825], [6.398, 7.084, 8.796], [5.142, -0.012, 13.994], [3.164, 6.208, 14.074], [4.558, 9.099, 13.332], [0.454, 4.589, 9.789], [8.893, 9.834, 9.466], [7.518, 7.741, 16.594], [4.493, 1.939, 15.609], [3.985, 4.706, 6.165], [9.139, 4.105, 12.087], [4.069, 3.424, 16.16], [5.349, 4.508, 5.239], [6.988, 3.467, 7.073], [8.892, 1.857, 10.48], [2.931, 1.086, 12.526], [10.188, 5.199, 8.478], [9.614, 4.097, 7.439], [0.75, 2.638, 11.489], [8.946, 6.193, 8.762], [3.477, 3.138, 6.403], [2.036, 4.921, 12.008], [4.702, 2.614, 8.485], [9.596, 9.185, 13.454], [9.416, 8.744, 10.538], [4.262, 2.541, 10.005], [4.295, 1.884, 7.1], [5.967, 4.585, 11.638], [2.595, 9.152, 6.055], [4.532, 5.652, 7.415], [8.241, 4.316, 5.107], [0.747, 9.041, 7.974], [2.836, 3.297, 10.108], [3.369, 5.033, 13.004], [8.285, 7.597, 10.669], [9.705, 7.578, 13.752], [8.18, 1.117, 6.068], [0.695, 7.567, 5.696], [9.844, 1.242, 8.078], [0.072, 10.287, 5.875], [0.232, 5.026, 5.226], [2.013, 10.218, 10.277], [2.716, 5.594, 5.64], [6.854, 4.629, 5.921], [5.634, 1.477, 6.288], [7.288, 1.22, 8.479], [6.574, 3.968, 13.002], [9.772, 1.103, 6.426], [9.598, 2.63, 11.723], [5.046, 8.304, 6.868], [3.22, 8.6, 8.598], [6.951, 5.322, 10.596], [7.624, 6.502, 9.702], [6.85, 6.189, 6.431], [1.674, 8.961, 9.297], [0.929, 5.877, 7.654], [10.278, 2.436, 5.628], [3.248, 0.124, 11.273], [7.044, 1.832, 6.983], [7.584, 1.395, 19.616], [3.67, 3.219, 21.384], [6.199, 1.604, 18.238], [2.422, 6.711, 22.97], [6.525, 4.966, 23.394], [0.622, 9.722, 13.612], [3.453, 10.144, 19.201], [1.275, 4.962, 23.396], [2.422, 3.213, 22.97], [10.294, 10.228, 17.792], [8.92, 3.213, 21.384], [4.928, 10.53, 17.692], [5.253, 6.602, 17.695], [10.333, 8.461, 21.866], [7.672, 3.214, 22.97], [10.43, 5.271, 15.506], [3.314, 3.164, 19.373], [1.277, 8.462, 23.39], [5.084, 8.465, 21.866], [6.199, 10.215, 21.58], [2.062, 6.734, 17.387], [6.081, 8.573, 17.74], [2.172, 4.7, 19.056], [1.277, 1.464, 23.393], [8.919, 6.716, 21.383], [9.82, 4.955, 19.783], [2.243, 8.55, 19.507], [3.835, 10.376, 15.823], [3.718, 4.967, 23.342], [8.785, 6.817, 19.326], [0.948, 6.71, 21.58], [9.957, 6.618, 17.717], [8.529, 9.805, 14.5], [4.87, 8.609, 19.538], [8.835, 10.269, 19.241], [2.478, 9.742, 17.344], [0.95, 3.214, 21.58], [3.668, 10.213, 21.382], [2.317, 1.499, 18.808], [10.334, 4.962, 21.867], [3.656, 3.636, 13.789], [4.625, 3.099, 17.792], [0.856, 1.346, 17.27], [10.11, 8.477, 19.693], [8.969, 1.467, 23.342], [2.42, 10.212, 22.967], [9.145, 6.934, 15.691], [7.551, 0.251, 17.297], [7.306, 5.614, 18.906], [10.334, 1.464, 21.866], [6.526, 1.464, 23.395], [7.67, 6.714, 22.969], [8.995, 3.174, 19.234], [3.719, 8.464, 23.34], [0.912, 8.401, 17.9], [3.718, 1.465, 23.335], [7.637, 8.606, 19.169], [8.966, 4.965, 23.338], [5.084, 4.965, 21.867], [5.185, 4.601, 16.038], [8.969, 8.464, 23.342], [8.918, 10.215, 21.385], [1.01, 4.986, 17.212], [6.198, 3.214, 21.582], [3.669, 6.714, 21.383], [6.527, 8.466, 23.393], [7.284, 3.327, 17.951], [0.946, 10.213, 21.58], [3.18, 9.081, 14.305], [5.086, 1.464, 21.864], [7.672, 10.214, 22.971], [6.198, 6.716, 21.579], [5.907, 4.867, 18.071], [5.552, 7.883, 13.404], [5.678, 6.675, 15.145], [4.805, 1.472, 19.786], [3.978, 9.28, 11.808], [10.485, 3.216, 17.783], [10.084, 1.493, 19.724], [2.029, 1.067, 15.686], [3.451, 6.687, 19.129], [4.969, 8.643, 16.091], [9.88, 1.594, 15.771], [1.519, 7.666, 14.28], [7.232, 2.02, 14.867], [8.501, 3.865, 14.156], [5.254, 2.133, 13.472], [8.291, 0.77, 15.566], [4.856, 4.789, 19.658], [1.107, 1.327, 13.707], [2.512, 3.803, 16.437], [10.836, 8.232, 15.968], [7.721, 5.743, 14.939]]}, "notes_on_the_results": {"known_limit": "Where our DFT code holds a lanthanide's 4f shell in the core, it uses pslibrary's PAW files with an added f projector. That projector was set by agreement with VASP, so a repeat in VASP isn't wholly independent. "}, "run_times": ["melt and quench of 2 cells with the learned potential PET-MAD, 64 runs (165 atoms): 2,053 to 5,616 s each on 4 vCPUs (AMD EPYC, Intel Xeon).", "r²SCAN relaxation in our DFT code, 128 runs (165 atoms): 130 to 933 s each on 16 vCPUs (AMD EPYC, Intel Xeon).", "HSE06 single point in our DFT code, 4 runs (165 atoms): 661 to 766 s each on 16 vCPUs (AMD EPYC)."]}